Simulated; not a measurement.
{"formula": "BaSrHgSb2", "space_group": "Cmc2_1", "property": "effective masses", "method": {"name": "r²SCAN+rVV10 without spin–orbit coupling or phonons, as the bare bands' conductivity masses, averaged over each edge's carriers at 300 K", "program": "The DFT code and BoltzTraP2 26.3.1", "known_error": "In our tests against HSE06 with spin–orbit coupling, r²SCAN's mean masses were 8% off for the electrons of 12 semiconductors and 13% off for the holes of nine, which were mostly too light."}, "notes": ["A carrier's mass is the harmonic mean over directions.", "The distance to the next band is the least at one k-point, among the states within 0.1 eV of the edge.", "A density-of-states mass gives the effective density of states at 300 K, and can lie under the conductivity mass where a band isn't parabolic.", "Spin–orbit coupling on its heavy atoms can change the masses markedly.", "The remaining notes are on the crystal's structure and ground state.", "The ground state's two gaps alone don't show whether spin–orbit coupling has inverted the bands.", "With spin–orbit coupling a gap in r²SCAN+rVV10 is usually too narrow, unless the bands are inverted, so it needn't be nearer the real one than the gap without."], "caution": "Some of these results are doubtful; see the notes after them.", "values": {"electron_mass_mₑ": 0.17, "electron_masses_by_direction_mₑ": {"along b": 0.16, "along c": 0.16, "along a": 0.2}, "electron_density_of_states_mass_mₑ": 0.14, "effective_density_of_conduction_states_at_300_K_per_cm3": 1.4e+18, "conduction_bottom_at": "Γ", "distance_to_the_next_conduction_band_eV": 0.5, "hole_mass_mₑ": 0.3, "hole_masses_by_direction_mₑ": {"along a": 0.17, "along b": 0.43, "along c": 0.54}, "hole_density_of_states_mass_mₑ": 0.34, "effective_density_of_valence_states_at_300_K_per_cm3": 5e+18, "valence_top_at": "Γ", "distance_to_the_next_valence_band_eV": 0.0}, "structure": {"cell": {"a": 4.825, "b": 18.552, "c": 7.754}, "sites": [["Ba", "4a", 0, 0.2022, 0], ["Sr", "4a", 0, 0.0205, 0.3135], ["Hg", "4a", 0, 0.4066, 0.1539], ["Sb", "4a", 0, 0.1668, 0.5479], ["Sb", "4a", 0, 0.436, 0.5331]], "relaxed_in": "r²SCAN+rVV10", "starting_structure": "a calculated one, made by putting other elements into a structure from the Materials Project or the Crystallography Open Database and relaxing it with the learned potential PET-OMat"}, "ground_state": {"method": "r²SCAN+rVV10", "program": "dft", "energy_above_hull_meV_per_atom": 0, "magnetic_order": "none"}, "notes_on_the_results": {"notes": ["Spin–orbit coupling may invert these bands, which would make these masses false.", "The remaining notes are on the crystal's structure and ground state.", "In r²SCAN+rVV10, a gap as narrow as this crystal's is often half the real one, or less."]}, "run_times": {"this_property": ["r²SCAN+rVV10 single point with band energies, 6 runs (10 atoms, 80 k-points): from 13 s (bands at 40 k-points) to 55 s (bands at 188 k-points) on 16 vCPUs (Intel Xeon), summing to 3.8 min.", "BoltzTraP2, band interpolation and Boltzmann transport (10 atoms, 5 bands, 403 irreducible k-points): 9 s on 4 vCPUs (Intel Xeon).", "Together these used 62 vCPU-minutes."]}}